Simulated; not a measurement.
{"formula": "Nb6RuZn", "space_group": "Pm-3", "property": "electric field gradients and quadrupole couplings", "method": {"name": "r²SCAN", "program": "dft", "known_error": "In our tests on 74 crystals, 83 quadrupole couplings of various elements lay typically 10% from the measured ones, and within 25% four times in five, though small ones can be far off."}, "notes": ["The gradients are for atoms at rest. Vzz is the tensor's principal value of largest size. A coupling is the size of eQVzz/h, for the isotope's tabulated quadrupole moment Q (Stone, IAEA, INDC(NDS)-0833, 2021)."], "values": {"sites": {"Nb": {"Vzz_1e21_V_per_m2": 12.0, "asymmetry": 0.71, "Vzz_axis": "along ⟨100⟩ (towards a neighbouring Nb)", "isotope": "93Nb", "quadrupole_coupling_size_MHz": 92.9, "highest_NQR_line_MHz": 14.8}, "Ru": {"Vzz_1e21_V_per_m2": 0.0}, "Zn": {"Vzz_1e21_V_per_m2": 0.0}}}, "structure": {"cell": {"a": 5.141}, "sites": [["Nb", "6f", 0.2455, 0, 0.5], ["Ru", "1a", 0, 0, 0], ["Zn", "1b", 0.5, 0.5, 0.5]], "relaxed_in": "r²SCAN", "starting_structure": "a calculated one, made by putting other elements into a structure from the Materials Project or the Crystallography Open Database and relaxing it with the learned potential PET-OMat"}, "ground_state": {"method": "r²SCAN", "program": "dft", "energy_above_hull_meV_per_atom": 12, "magnetic_order": "none"}, "notes_on_the_results": {"notes": ["By Löwdin's projections, Nb's d orbitals hold 4.41 electrons, and dxy + dx²−y² − (dxz + dyz)/2 − dz² is −0.28, with z along the axis of Vzz. These counts move charge from anions to cations, so they compare only between sites with like neighbours, and to about 0.03 electron. A positive imbalance makes Vzz more positive, but uneven p orbitals, which aren't counted, often outweigh it."]}, "run_times": {"this_property": ["r²SCAN single point with electric field gradients (8 atoms, 2,916 k-points): 9 s on 16 vCPUs (Intel Xeon).", "r²SCAN single point with electric field gradients (8 atoms, 1,372 k-points): 14 s on 4 vCPUs (Intel Xeon).", "r²SCAN single point (8 atoms, 686 k-points): 14 s on 4 vCPUs (Intel Xeon).", "Together these used 4.3 vCPU-minutes."]}}